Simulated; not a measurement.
{"step": "N2O* → N2* + O*", "face": "Pt(111)", "about": "Part of a network of reactions for the thermal atomic layer deposition of Pt on itself. The slab was cut from the crystal at rev-vdW-DF2's lattice (a = 3.954 Å), and is 6.8 Å thick, with its lowest 50% of atoms held. In rev-vdW-DF2's tests of this slab with Cl, CO and an adatom, a finer k-mesh than the energies' moved an energy of adsorption by up to 0.02 eV (1.5%), a wider cell (where the site was the same) by 0.03 eV (1.7%), and more held layers by 0.04 eV (2.7%), where the percentages are of those energies' mean size.", "method": "Plane-wave PAW DFT in our DFT code. rev-vdW-DF2 made the structures and vibrations, from starts that learned potentials proposed, and r²SCAN+rVV10, optB88-vdW and RPBE are single points on those structures. optB88-vdW is close kin to rev-vdW-DF2, so their agreement shows little, and RPBE has no dispersion, so it binds large fragments too weakly. A star marks what is adsorbed. Each fragment is alone in its cell on a clean face, where a film that grows is crowded and rough. Energies are electronic, with no zero-point energy unless they say so. The slab is Pt76, with its lowest 38 atoms held, in a cell of 1.29 nm² by 22.5 Å, with a dipole correction. Its k-mesh is 2×2 shifted for structures and 3×3 shifted for energies, which are extrapolated from a Gaussian smearing of 0.2 eV. Each energy had a search for lower electronic states. rev-vdW-DF2's also tested for a magnet, and the other methods have spin only where it found one. Wavenumbers are with the slab held still, so by the reduced mass the stretch of a bond to one of its atoms is too low, by up to about half where that atom is much the lighter. Reactants and products are each at their lowest found, and apart, from runs that aren't among those timed here. For a metal complex that any cycle doses, a whole silane, H2, O2, O3 and N2O, that is only among the forms in which it lands from the gas. Free molecules and solids were relaxed in rev-vdW-DF2 too, in cells and meshes of their own, and each method has one cutoff for them and the slab. Atoms count as bonded within 1.22 times the sum of their covalent radii plus 0.1 Å, and hollows of different stacking aren't told apart.", "search": "The learned potential PET-MAD began 18 scans and 40 guesses with the bonds half made, and refined the lowest, which it also tried at 24 other places. Another learned potential climbed from 32 copies of the lowest tops. DFT tried 3 of the lowest paths, and a lower one may exist. Moves between sites and conformers are taken to be faster than the step. One calculator jumped between all these structures, which is the likely cause of any warning on its trajectory's energy.", "known_errors": ["Against 15 barriers of small molecules on Ru, Rh, Ir and NiAl, derived from measurements (three are those of functionals that match molecular beams, one of them RPBE), the mean absolute error was 0.41 eV (46% of the mean size) in rev-vdW-DF2, 0.50 (55%) in r²SCAN+rVV10, 0.35 (39%) in optB88-vdW and 0.16 (18%) in RPBE. On average rev-vdW-DF2 put the 7 from the gas 0.56 eV (77%) too low, the 5 splittings on the surface 0.29 eV (31%) too low and the 3 recombinations 0.28 eV (22%) too high. In rev-vdW-DF2, 29 differences between them of over 0.2 eV (0.87 on average) were 58% off, and 86% had the right sign. So rev-vdW-DF2 missed our pass mark (0.2 eV and 25%, with differences under 50% off and 85% right in sign). RPBE met it. Trends between faces are barely tested. No measured case had a halogen, a precursor or a large ligand, or was on Mo or a silicide.", "A random 162 steps were searched again on PET-MAD alone, about three times as hard and from another seed. In rev-vdW-DF2 its top was over 0.1 eV lower (about 14% of a typical barrier) in 24, and that much higher in 11. Only 10 of the lower ones were converged saddles that lead to the products, and those were at most 0.5 eV lower.", "As a test of the program alone, VASP made r²SCAN+rVV10 single points on the same structures for 1099 steps of smaller fragments without spin. Its barriers differed from our DFT code's by a mean 0.004 eV (0.6% of their mean size), and by at most 0.03."], "outcome": "The top is a saddle that was converged on DFT's forces, with a negative curvature along its mode. DFT relaxations from its two sides gave the structures before and after it. Those could stop at 0.05 eV/Å, so either may be a shelf and no true minimum.", "top_above_the_reactants_eV": {"rev-vdW-DF2": 0.43, "r²SCAN+rVV10": 0.4, "optB88-vdW": 0.39, "RPBE": 0.75, "range": "0.36 eV, 73% of their mean size (0.04 eV without RPBE)"}, "top_above_the_free_molecule_eV": {"rev-vdW-DF2": 0.23, "r²SCAN+rVV10": 0.07, "optB88-vdW": 0.17, "RPBE": 1.03, "range": "0.96 eV, 256% of their mean size (0.16 eV without RPBE)", "signs": "agree"}, "reaction_energy_eV": {"rev-vdW-DF2": -1.73, "r²SCAN+rVV10": -2.05, "optB88-vdW": -1.76, "RPBE": -1.34, "range": "0.71 eV, 41% of their mean size (0.32 eV without RPBE)", "signs": "agree"}, "rates": {"about": "By transition-state theory, at kT/h over the highest in free energy of the top and the two sides, with no tunnelling, diffusion or count of equivalent paths. Where two fragments meet, a constant is per site, and is to be multiplied by both coverages. The adsorbate's atoms vibrate harmonically on a rigid slab, with imaginary modes and those under 50 cm⁻¹ raised to that, which understates the entropy of what is loosely bound.", "°C": [200, 300, 400], "forward": {"rev-vdW-DF2_zero_point_change_to_the_top_eV": -0.07, "rev-vdW-DF2_prefactor_over_the_top_at_300_°C_per_s": "6.1e+11", "log10_rate_constant_per_s": {"rev-vdW-DF2": [7.9, 8.6, 9.1], "r²SCAN+rVV10": [8.3, 8.9, 9.4], "optB88-vdW": [8.4, 9.0, 9.4], "RPBE": [4.6, 5.9, 6.8], "range": [3.8, 3.1, 2.6], "range_without_RPBE": [0.5, 0.4, 0.3]}}, "backward": {"rev-vdW-DF2_zero_point_change_to_the_top_eV": -0.04, "rev-vdW-DF2_prefactor_over_the_top_at_300_°C_per_s": "4.9e+12", "log10_rate_constant_per_s": {"rev-vdW-DF2": [-10.0, -6.1, -3.3], "r²SCAN+rVV10": [-13.1, -8.5, -5.4], "optB88-vdW": [-9.8, -5.9, -3.1], "RPBE": [-9.2, -5.4, -2.7], "range": [3.9, 3.1, 2.7], "range_without_RPBE": [3.3, 2.6, 2.3]}}, "from_the_gas": {"about": "Of an ideal gas that is trapped at every collision, and then either leaves or takes this step, on 15 sites a nm².", "collisions_per_site_and_s_at_10_Pa": [12000.0, 11000.0, 10000.0], "log10_chance_per_collision": {"rev-vdW-DF2": [-5.2, -4.8, -4.4], "r²SCAN+rVV10": [-3.5, -3.4, -3.2], "optB88-vdW": [-4.6, -4.3, -4.0], "RPBE": [-13.7, -11.7, -10.3], "range": [10.2, 8.3, 7.1], "range_without_RPBE": [1.7, 1.4, 1.2]}}}, "in_rev-vdW-DF2": {"apart": {"N2O*": "N to 1 Pt", "N2*": "N to 1 Pt", "O*": "O to 3 Pt"}, "along_the_path": {"before": {"eV_against_the_top_on_the_structures_mesh": -0.32, "parting_N2–O3_Å": 1.28, "bonded": "N to 1 Pt; O to 1 Pt"}, "top": {"eV_against_the_top_on_the_structures_mesh": 0.0, "parting_N2–O3_Å": 1.65, "bonded": "N to 1 Pt; O to 1 Pt"}, "after": {"eV_against_the_top_on_the_structures_mesh": -1.75, "parting_N2–O3_Å": 3.74, "bonded": "N to 1 Pt; O to 3 Pt"}}, "at_the_top": {"bonds_to_the_slab_Å": {"N1–Pt(s)": [2.03], "O3–Pt(s)": [1.94]}, "own_bonds_Å": {"N1–N2": 1.16, "N2–O3": 1.65}, "bader_charge_e": -0.59, "bader_charges_e": {"N1": -0.2, "N2": 0.11, "O3": -0.5}, "work_function_eV": {"clean": 5.95, "with_it": 6.21}, "d_band_centre_of_the_bonded_atoms_when_clean_eV": -2.18, "largest_move_of_a_slab_atom_Å": 0.1, "wavenumbers_cm-1": "496i 66 94 147 342 351 488 564 1762", "structure_Å": "N1 0.00 0.00 2.10; N2 -0.78 -0.58 2.74; O3 -1.98 -1.45 2.02; Pt(s) 0.26 0.17 0.09; Pt(s) -2.04 -1.52 0.08"}}, "notes": ["In RPBE the reactant lies above the free molecule at this structure, so that method's rates here mean little."], "run_times": ["a search for a fragment's poses with the learned potential PET-MAD (79 atoms): 677 s on 16 vCPUs (AMD EPYC).", "a search for a step's saddles with the learned potential PET-MAD (79 atoms): 1,641 s on 16 vCPUs (AMD EPYC).", "rev-vdW-DF2 search for a saddle and its ends in our DFT code, with the learned potential PET-MAD choosing the steps, 2 runs (79 atoms): 1,107 to 2,125 s each on 16 vCPUs (Intel Xeon).", "rev-vdW-DF2 relaxation of a slab in our DFT code (76 atoms): 85 s on 16 vCPUs (Intel Xeon).", "rev-vdW-DF2 single point on a slab in our DFT code, with a search for lower electronic states, 3 runs (76 to 79 atoms): 46 to 482 s each on 16 vCPUs (AMD EPYC, Intel Xeon).", "r²SCAN+rVV10 single point on a slab in our DFT code, with a search for lower electronic states, 2 runs (76 to 79 atoms): 208 to 212 s each on 16 vCPUs (AMD EPYC).", "optB88-vdW single point on a slab in our DFT code, with a search for lower electronic states, 2 runs (76 to 79 atoms): 71 to 285 s each on 16 vCPUs (AMD EPYC, Intel Xeon).", "RPBE single point on a slab in our DFT code, with a search for lower electronic states, 2 runs (76 to 79 atoms): 72 to 78 s each on 16 vCPUs (AMD EPYC, Intel Xeon).", "searches for saddles and their ends with a learned potential, and not DFT (79 atoms): 12 s on one shared H100.", "rev-vdW-DF2 force constants of an adsorbate by finite differences in our DFT code (79 atoms): 419 s on 16 vCPUs (AMD EPYC)."]}